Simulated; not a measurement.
{"formula": "Y6Rh2Ag", "space_group": "Immm", "property": "orbital make-up of the electronic states", "method": {"name": "r²SCAN, with Löwdin's projections of the states", "program": "our DFT code", "known_error": "In our tests on 61 crystals, our DFT code and VASP agreed within 0.05 eV on a centre and 1 point on a share nine times in ten, but another choice of orbitals often changes a share by 10 to 60% of itself, and typically moves a centre by 0.1 eV, or by 0.3 for an early metal's d and 0.7 for a metal's p."}, "notes": ["Our DFT code projects the states on free atoms' orbitals, made orthogonal by Löwdin's method, and our own script averages over energy, so counts and shares are approximate.", "A shell's centre is the mean energy of the middle 80% of its filled states, over all its element's atoms, and its marks are the means around their 10% and 90% points. Its count includes its share of the bonds, so a formally empty shell has one too.", "Energies are from the Fermi level, and states are counted down to −12 eV, or −17 for Y 4d. A shell may have gaps between its marks, so its centre is a mean and needn't be a level. Weight in a distant band can pull a mark far out, and the centre too.", "Densities of states are of both spins, and are converged to about 5%, except beside narrow peaks and in dips. Those at the Fermi level are averaged over about 0.1 eV, so beside a steep edge they take in its tail.", "The rest of the states lies in shells that aren't named, such as most elements' outer s, or in no orbital, as between the atoms. Most metals' empty p shells aren't projected on, so their neighbours' counts and shares take in part of that weight.", "The d shell of Y is wide enough to take in part of the neighbours' states, so its weight in the filled states and at the Fermi level can be too high."], "caution": "The crystal's structure or ground state is in some doubt; see the notes after the results.", "values": {"filled_shells": {"Y 4d": {"electrons_per_atom": 2.0, "centre_eV": -1.58, "lower_mark_eV": -3.5, "upper_mark_eV": -0.2}, "Rh 4d": {"electrons_per_atom": 8.4, "centre_eV": -2.66, "lower_mark_eV": -3.5, "upper_mark_eV": -1.5}, "Ag 4d": {"electrons_per_atom": 9.7, "centre_eV": -4.93, "lower_mark_eV": -5.2, "upper_mark_eV": -4.5}}, "states_at_the_fermi_level_per_eV_per_atom": 0.95, "mean_states_per_eV_per_atom_in_ranges_from_the_fermi_level": {"−1.5 to 0 eV": 0.72, "−0.3 to 0 eV": 0.98, "0 to 0.3 eV": 0.91, "0 to 1.5 eV": 1.06}, "shares_at_the_fermi_level_percent": {"Y 4d": 75, "Rh 4d": 7, "Ag 4d": 1, "the rest": 17}, "states_at_the_fermi_level_per_eV_per_atom_of_its_element": {"Y 4d": 1.07, "Rh 4d": 0.3, "Ag 4d": 0.086}}, "structure": {"cell": {"a": 9.362, "b": 9.666, "c": 10.236}, "sites": [["Y", "8l", 0, 0.305, 0.2368], ["Y", "8m", 0.1907, 0, 0.1712], ["Y", "8n", 0.283, 0.3217, 0], ["Rh", "4g", 0, 0.1657, 0], ["Rh", "4i", 0, 0, 0.3709], ["Ag", "2b", 0, 0.5, 0.5], ["Ag", "2d", 0.5, 0, 0.5]], "relaxed_in": "r²SCAN", "starting_structure": "a calculated one from the Alexandria database"}, "ground_state": {"method": "r²SCAN", "program": "our DFT code", "energy_above_hull_meV_per_atom": 29, "magnetic_order": "ferromagnetic", "kind_of_order_is_decided_in_this_method": false}, "notes_on_the_results": {"notes": ["Within 1.5 eV of the Fermi level the density of states, per eV and atom and averaged over about 0.1 eV, is highest (1.59) at +1.45 eV. Within 1.5 eV of the Fermi level it is lowest (0.45) at the lower end of that range.", "The remaining notes are on the crystal's structure and ground state.", "The magnetic order is undecided, since the lowest states are too close to rank with confidence. DFT often gives a metal weak moments that the real one lacks, so this one's may not be real."]}, "run_times": {"this_property": ["Our DFT code, r²SCAN single point with density of states (18 atoms, 6×6×6 k-mesh, 10×10×10 k-mesh for the density of states, spin-polarised): 4.0 min on 16 vCPUs (AMD EPYC)."]}}